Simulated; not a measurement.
{"formula": "Cu2Al2Se3S", "space_group": "C2", "property": "point defect", "of": {"defect": "N on S's site"}, "method": {"name": "r²SCAN supercell at one k-point, searched from several starting structures in PBEsol, corrected for its size, and set against HSE06's band edges", "program": "VASP 6.6.1, with our DFT code for the band edges and the permittivity, and pydefect 0.10.1 for the correction", "known_error": "Twenty-four acceptors' levels were 0.26 eV from measured ones on average, and mostly too deep, and localised holes were up to 0.8 eV too deep; formation energies were 0.5 eV off for Schottky and Frenkel pairs, nearly all in halides, and a like calculation of neutral oxygen vacancies was 0.8 eV off."}, "notes": ["Charges from +1 to −1 were calculated, in a supercell of 48 atoms whose images lie 10.3 Å apart. There, at one mean-value k-point, away from Γ, VASP relaxed six defect structures with PBEsol, and then, with r²SCAN, the best at each charge that the defect held. A relaxation stops, often at its first step in the second functional, once it is predicted to gain under 4 meV more in the first or 8 meV in the second, and that gain is counted. One that runs out of steps may have up to 50 meV left. The size correction (after Kumagai and Oba) uses a static permittivity of 8.5 to 8.9 by axis.", "N₂ is taken as no richer than at 1000 K and 1 bar, and all else is at 0 K.", "The remaining notes are on the crystal's structure and ground state.", "r²SCAN puts Cu's and Ag's filled d levels too high, so such a compound's gap is typically 0.6 to 1.1 eV too narrow, and can close."], "caution": "Some of these results are doubtful; see the notes after them.", "values": {"host_band_gap_eV": 2.46, "stable_charges": [0, -1], "further_charges_may_be_stable": true, "transition_levels": [{"charges": "0/-1", "above_valence_band_eV": 0.56, "below_conduction_band_eV": 1.9, "kind": "hole localised at the defect"}], "formation_energy_with_fermi_level_at_valence_band_top_eV": {"0": 2.01, "-1": 2.56}, "formation_energy_with_fermi_level_in_mid_gap_eV": 1.33, "growth_for_these_energies": {"favours_the_defect": "most", "chemical_potentials_from_elements_at_0_K_eV": {"N": -1.03, "S": -0.78}, "in_equilibrium_with": ["N₂ gas at 1000 K and 1 bar", "solid CuAlSe₂ from the Materials Project", "solid AlN from the Materials Project", "solid Cu₃Se₂ from the Materials Project"]}, "unpaired_electrons": {"0": 1, "-1": 0}, "capture_of_a_carrier": {"charge_before": 0, "captures": "electron", "zero_phonon_line_eV": 1.9, "relaxation_energy_eV": 0.14, "mean_phonon_energy_meV": null, "huang_rhys_factor": null, "classical_barrier_to_nonradiative_capture_eV": null, "emission_peak_if_radiative_eV": 1.76, "emission_width_at_300_K_eV": 0.2}}, "structure": {"cell": {"a": 12.183, "b": 5.52, "c": 5.516, "beta": 116.53}, "sites": [["Cu", "4c", 0.1179, 0, 0.8519], ["Al", "4c", 0.1227, 0.4793, 0.3787], ["Se", "2a", 0, 0.7332, 0], ["Se", "4c", 0.2502, 0.7341, 0.7502], ["S", "2b", 0, 0.2471, 0.5]], "relaxed_in": "r²SCAN", "starting_structure": "a calculated one from the Open Quantum Materials Database"}, "ground_state": {"method": "r²SCAN", "program": "our DFT code", "energy_above_hull_meV_per_atom": 4, "magnetic_order": "none"}, "notes_on_the_results": {"notes": ["Aligned by the mean electrostatic potential, HSE06's valence-band top lies 0.73 eV below r²SCAN's, and its conduction-band bottom 0.05 eV above r²SCAN's, whose gap is 1.68 eV with the supercell's settings. Unless it is said below, a deep level stays put while those edges move, so its depth changes by that edge's shift.", "At the level (0/−1) the hole is localised on a pair of Cu that were 2.91 Å apart. Its energy is taken from the orbital that it empties, in the distorted cell with that orbital filled, since r²SCAN would spread it out, and moves with the valence-band top from r²SCAN to HSE06. It isn't known whether the defect can turn positive, since no starting structure put a second hole into the first one's distortion.", "At a charge of −1, it has 2 Al at 1.82 Å and 2 Cu at 1.99 Å, where S had 2 Cu at 2.28 Å and 2 Al at 2.28 Å, and lies 0.3 Å off the site. At a charge of 0 the defect has the localised hole. It is shared by two Cu, which close from 2.91 to 2.79 Å and hold 35% of its orbital each.", "These energies put the crystal 4 meV per atom above its competing phases of other formulas, which is within the functional's error, so it is taken as level with them, which narrows the chemical potentials' range or fixes them.", "At a charge of 0 the defect can capture an electron from the conduction-band bottom, which frees 1.90 eV. The atoms then move, by 1.8 amu^½ Å in mass-weighted distance, and give 0.14 eV to phonons, so the emission peaks at 1.76 eV. Of that relaxation, 0.07 eV is the correction for the cell's size, mostly for the ions' polarisation beyond it. The motion and its forces are only those within the cell. They relax too little within the cell for the phonons' energy to be told from noise, but by a classical estimate the band is 0.20 eV wide at half its height at 300 K. As it came, that energy is 45 meV, for a Huang–Rhys factor of 3.2, which is only for information. The two states' parabolas cross 5.4 eV up, which is the classical barrier to capture without light. Any error in HSE06's gap passes into these energies. With so little relaxation the barrier can't be told from noise either. In our tests in GaN, this method's emission peaks were 0.15 to 0.9 eV too low.", "At a charge of +1 at least one starting structure didn't settle, or rearranged the whole cell, and is left out.", "Only the nearest neighbours are listed, so longer bonds may be left out. HSE06 often makes so wide a gap too narrow, by a few tenths of an eV or, in the widest, by over 2 eV, so levels may lie further from one edge or both than is given, and one just inside the true gap may be missed. The edges' error also passes into the formation energies of charged states, and of those with a shallow or localised carrier."]}, "run_times": {"this_property": ["Our DFT code, r²SCAN single point (8 atoms, 60 k-points): 9 s on 4 vCPUs (Intel Xeon).", "Our DFT code, HSE06 single point with band energies (8 atoms, 60 k-points, bands at 2 k-points): 64 s on 16 vCPUs (AMD EPYC).", "Our DFT code, r²SCAN single point with band energies (8 atoms, 135 k-points, bands at 4 k-points): 18 s on 4 vCPUs (Intel Xeon 6975P-C).", "Our DFT code, r²SCAN DFPT Γ-point phonons, permittivity and Born charges with their ground state (8 atoms, 96 k-points, further k-points of its own for the field's response): 1.9 min on 4 vCPUs (AMD EPYC 9R45).", "pydefect, finite-size charge corrections, 11 runs: 2 to 3 s each on 4 vCPUs (AMD EPYC), summing to 23 s.", "Its runs, timed or not, include those on the perfect crystal, and any on an element, but not those behind its hull of competing phases."]}}